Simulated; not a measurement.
{"series": "Ions by the loss of X from Hf(OH)X, in the gas", "what_changes": "the ligand X", "about": "These values are gathered from the members' own records, and the series may have further members that aren't given here. A pair of members is compared in the methods that have both. The methods disagree on it if two put it in opposite orders, each by more than any stated margin, and it's otherwise too close to tell if one is within that margin. Signs are counted likewise. A percentage is null where the mean size is within the margin. Agreement between methods doesn't show that they're right.", "quantities": [{"quantity": "the threshold at 0 K of dissociative attachment, with the electron on what is lost, in eV", "methods_and_checks": ["A threshold is the least energy that an electron has to bring for the parts at rest, with no barrier or resonance calculated, and a negative one means that the step gives out energy. Single points in PySCF, in a triple-zeta basis with diffuse functions (quadruple zeta for CCSD(T)), on ωB97X-D3(BJ) structures, with a shared spin–orbit shift and, unless the value is vertical, zero-point energy. A member may never have been made. Each ion has the lowest form that any start reached. Other isomers weren't searched for, and may lie lower. Thresholds of attachment aren't checked against measurements."], "members": [{"member": "e⁻ + HfCp(OH) → Hf(OH) + Cp⁻ (X = Cp)", "note": "In ωB97M-V, HfCp(OH) is a mixture of spins (⟨S²⟩ is 0.31, against 0.00 for a pure singlet), and no energy is corrected for that.", "ωB97M-V": 2.53, "PBE0-D3(BJ)": 2.59, "r²SCAN-D4": 2.65, "B2GP-PLYP-D3(BJ)": 2.59, "CCSD(T)": 2.46}, {"member": "e⁻ + HfCl(OH) → Hf(OH) + Cl⁻ (X = Cl)", "ωB97M-V": 1.62, "PBE0-D3(BJ)": 1.57, "r²SCAN-D4": 1.7, "B2GP-PLYP-D3(BJ)": 1.73, "CCSD(T)": 1.67}, {"member": "e⁻ + Hf(NMe2)(OH) → Hf(OH) + NMe2⁻ (X = NMe2, dimethylamido)", "ωB97M-V": 3.38, "PBE0-D3(BJ)": 3.41, "r²SCAN-D4": 3.23, "B2GP-PLYP-D3(BJ)": 3.58, "CCSD(T)": 3.47}, {"member": "e⁻ + Hf(OH)2 → Hf(OH) + OH⁻ (X = OH, hydroxo)", "ωB97M-V": 3.9, "PBE0-D3(BJ)": 3.88, "r²SCAN-D4": 3.75, "B2GP-PLYP-D3(BJ)": 3.94, "CCSD(T)": 3.89}], "agreement": {"margin": 0.05, "all methods": {"on_each_member's_sign": {"agree": 4, "disagree": 0}, "on_each_pair's_order": {"agree": 6, "disagree": 0}}, "PBE0-D3(BJ) against ωB97M-V": {"on_each_member's_sign": {"agree": 4, "disagree": 0}, "on_each_pair's_order": {"agree": 6, "disagree": 0}, "mean_difference": 0.005, "mean_absolute_difference_as_percent_of_the_mean_size": 1.4, "mean_absolute_difference_in_changes_between_members_as_percent_of_their_mean_size": 4.9}, "r²SCAN-D4 against ωB97M-V": {"on_each_member's_sign": {"agree": 4, "disagree": 0}, "on_each_pair's_order": {"agree": 6, "disagree": 0}, "mean_difference": -0.025, "mean_absolute_difference_as_percent_of_the_mean_size": 4.4, "mean_absolute_difference_in_changes_between_members_as_percent_of_their_mean_size": 13.5}, "B2GP-PLYP-D3(BJ) against ωB97M-V": {"on_each_member's_sign": {"agree": 4, "disagree": 0}, "on_each_pair's_order": {"agree": 6, "disagree": 0}, "mean_difference": 0.103, "mean_absolute_difference_as_percent_of_the_mean_size": 3.6, "mean_absolute_difference_in_changes_between_members_as_percent_of_their_mean_size": 6.9}, "CCSD(T) against ωB97M-V": {"on_each_member's_sign": {"agree": 4, "disagree": 0}, "on_each_pair's_order": {"agree": 6, "disagree": 0}, "mean_difference": 0.015, "mean_absolute_difference_as_percent_of_the_mean_size": 1.9, "mean_absolute_difference_in_changes_between_members_as_percent_of_their_mean_size": 7.0}}}, {"quantity": "the threshold at 0 K of dissociative ionisation, in eV", "methods_and_checks": ["A threshold is the least energy that an electron has to bring for the parts at rest, with no barrier or resonance calculated, and a negative one means that the step gives out energy. Single points in PySCF, in a triple-zeta basis with diffuse functions (quadruple zeta for CCSD(T)), on ωB97X-D3(BJ) structures, with a shared spin–orbit shift and, unless the value is vertical, zero-point energy. A member may never have been made. Each ion has the lowest form that any start reached. Other isomers weren't searched for, and may lie lower. The check that follows covers only the members that are marked as within it. On 16 measured thresholds of dissociative ionisation (of halomethanes, three hydrides and three carbonyls), ωB97M-V is off by a mean of 0.25 eV (2.1%), which passes the limit of 3% that was set beforehand, as do its trends."], "members": [{"member": "e⁻ + HfCp(OH) → Hf(OH)⁺ + Cp + 2 e⁻ (X = Cp)", "note": "In ωB97M-V, HfCp(OH) is a mixture of spins (⟨S²⟩ is 0.31, against 0.00 for a pure singlet), and no energy is corrected for that. In ωB97M-V, Hf(OH)⁺ is a mixture of spins (⟨S²⟩ is 0.22, against 0.00 for a pure singlet), and no energy is corrected for that.", "ωB97M-V": 10.73, "PBE0-D3(BJ)": 10.75, "r²SCAN-D4": 10.72, "B2GP-PLYP-D3(BJ)": 10.86, "CCSD(T)": 10.77}, {"member": "e⁻ + HfCl(OH) → Hf(OH)⁺ + Cl + 2 e⁻ (X = Cl)", "note": "In ωB97M-V, Hf(OH)⁺ is a mixture of spins (⟨S²⟩ is 0.22, against 0.00 for a pure singlet), and no energy is corrected for that.", "ωB97M-V": 11.62, "PBE0-D3(BJ)": 11.51, "r²SCAN-D4": 11.65, "B2GP-PLYP-D3(BJ)": 11.68, "CCSD(T)": 11.69}, {"member": "e⁻ + Hf(NMe2)(OH) → Hf(OH)⁺ + NMe2 + 2 e⁻ (X = NMe2, dimethylamido)", "note": "In ωB97M-V, Hf(OH)⁺ is a mixture of spins (⟨S²⟩ is 0.22, against 0.00 for a pure singlet), and no energy is corrected for that.", "ωB97M-V": 10.27, "PBE0-D3(BJ)": 10.23, "r²SCAN-D4": 10.01, "B2GP-PLYP-D3(BJ)": 10.48, "CCSD(T)": 10.48}, {"member": "e⁻ + Hf(OH)2 → Hf(OH)⁺ + OH + 2 e⁻ (X = OH, hydroxo)", "note": "In ωB97M-V, Hf(OH)⁺ is a mixture of spins (⟨S²⟩ is 0.22, against 0.00 for a pure singlet), and no energy is corrected for that.", "ωB97M-V": 12.03, "PBE0-D3(BJ)": 11.88, "r²SCAN-D4": 11.74, "B2GP-PLYP-D3(BJ)": 12.12, "CCSD(T)": 12.17}], "agreement": {"margin": 0.05, "all methods": {"on_each_member's_sign": {"agree": 4, "disagree": 0}, "on_each_pair's_order": {"agree": 6, "disagree": 0}}, "PBE0-D3(BJ) against ωB97M-V": {"on_each_member's_sign": {"agree": 4, "disagree": 0}, "on_each_pair's_order": {"agree": 6, "disagree": 0}, "mean_difference": -0.07, "mean_absolute_difference_as_percent_of_the_mean_size": 0.7, "mean_absolute_difference_in_changes_between_members_as_percent_of_their_mean_size": 9.4}, "r²SCAN-D4 against ωB97M-V": {"on_each_member's_sign": {"agree": 4, "disagree": 0}, "on_each_pair's_order": {"agree": 6, "disagree": 0}, "mean_difference": -0.132, "mean_absolute_difference_as_percent_of_the_mean_size": 1.3, "mean_absolute_difference_in_changes_between_members_as_percent_of_their_mean_size": 19.6}, "B2GP-PLYP-D3(BJ) against ωB97M-V": {"on_each_member's_sign": {"agree": 4, "disagree": 0}, "on_each_pair's_order": {"agree": 6, "disagree": 0}, "mean_difference": 0.123, "mean_absolute_difference_as_percent_of_the_mean_size": 1.1, "mean_absolute_difference_in_changes_between_members_as_percent_of_their_mean_size": 7.9}, "CCSD(T) against ωB97M-V": {"on_each_member's_sign": {"agree": 4, "disagree": 0}, "on_each_pair's_order": {"agree": 6, "disagree": 0}, "mean_difference": 0.115, "mean_absolute_difference_as_percent_of_the_mean_size": 1.0, "mean_absolute_difference_in_changes_between_members_as_percent_of_their_mean_size": 9.4}}}, {"quantity": "the threshold at 0 K of dissociative attachment, with the electron on what remains, in eV", "methods_and_checks": ["A threshold is the least energy that an electron has to bring for the parts at rest, with no barrier or resonance calculated, and a negative one means that the step gives out energy. Single points in PySCF, in a triple-zeta basis with diffuse functions (quadruple zeta for CCSD(T)), on ωB97X-D3(BJ) structures, with a shared spin–orbit shift and, unless the value is vertical, zero-point energy. A member may never have been made. Each ion has the lowest form that any start reached. Other isomers weren't searched for, and may lie lower. Thresholds of attachment aren't checked against measurements."], "members": [{"member": "e⁻ + HfCp(OH) → Hf(OH)⁻ + Cp (X = Cp)", "note": "In ωB97M-V, HfCp(OH) is a mixture of spins (⟨S²⟩ is 0.31, against 0.00 for a pure singlet), and no energy is corrected for that. In ωB97M-V, Hf(OH)⁻ slid away from the electronic state that it started in.", "ωB97M-V": 4.47, "PBE0-D3(BJ)": 4.24, "r²SCAN-D4": 4.15, "B2GP-PLYP-D3(BJ)": 4.54, "CCSD(T)": 4.32}, {"member": "e⁻ + HfCl(OH) → Hf(OH)⁻ + Cl (X = Cl)", "note": "In ωB97M-V, Hf(OH)⁻ slid away from the electronic state that it started in.", "ωB97M-V": 5.36, "PBE0-D3(BJ)": 5.0, "r²SCAN-D4": 5.08, "B2GP-PLYP-D3(BJ)": 5.36, "CCSD(T)": 5.24}, {"member": "e⁻ + Hf(NMe2)(OH) → Hf(OH)⁻ + NMe2 (X = NMe2, dimethylamido)", "note": "In ωB97M-V, Hf(OH)⁻ slid away from the electronic state that it started in.", "ωB97M-V": 4.0, "PBE0-D3(BJ)": 3.72, "r²SCAN-D4": 3.44, "B2GP-PLYP-D3(BJ)": 4.16, "CCSD(T)": 4.03}, {"member": "e⁻ + Hf(OH)2 → Hf(OH)⁻ + OH (X = OH, hydroxo)", "note": "In ωB97M-V, Hf(OH)⁻ slid away from the electronic state that it started in.", "ωB97M-V": 5.77, "PBE0-D3(BJ)": 5.37, "r²SCAN-D4": 5.17, "B2GP-PLYP-D3(BJ)": 5.8, "CCSD(T)": 5.72}], "agreement": {"margin": 0.05, "all methods": {"on_each_member's_sign": {"agree": 4, "disagree": 0}, "on_each_pair's_order": {"agree": 6, "disagree": 0}}, "PBE0-D3(BJ) against ωB97M-V": {"on_each_member's_sign": {"agree": 4, "disagree": 0}, "on_each_pair's_order": {"agree": 6, "disagree": 0}, "mean_difference": -0.317, "mean_absolute_difference_as_percent_of_the_mean_size": 6.5, "mean_absolute_difference_in_changes_between_members_as_percent_of_their_mean_size": 9.5}, "r²SCAN-D4 against ωB97M-V": {"on_each_member's_sign": {"agree": 4, "disagree": 0}, "on_each_pair's_order": {"agree": 6, "disagree": 0}, "mean_difference": -0.44, "mean_absolute_difference_as_percent_of_the_mean_size": 9.0, "mean_absolute_difference_in_changes_between_members_as_percent_of_their_mean_size": 19.4}, "B2GP-PLYP-D3(BJ) against ωB97M-V": {"on_each_member's_sign": {"agree": 4, "disagree": 0}, "on_each_pair's_order": {"agree": 6, "disagree": 0}, "mean_difference": 0.065, "mean_absolute_difference_as_percent_of_the_mean_size": 1.3, "mean_absolute_difference_in_changes_between_members_as_percent_of_their_mean_size": 8.4}, "CCSD(T) against ωB97M-V": {"on_each_member's_sign": {"agree": 4, "disagree": 0}, "on_each_pair's_order": {"agree": 6, "disagree": 0}, "mean_difference": -0.0725, "mean_absolute_difference_as_percent_of_the_mean_size": 1.8, "mean_absolute_difference_in_changes_between_members_as_percent_of_their_mean_size": 9.8}}}]}